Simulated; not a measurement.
{"defect": "a dangling bond on Si, backed by two Si and one Ge (a centre of the Pb family)", "passivant": "F", "place": "0.9 Å into the Si₀.₇₅Ge₀.₂₅ from interface 1, strained Si₀.₇₅Ge₀.₂₅(001) under SiO₂", "stack": "SiO₂ on strained Si₀.₇₅Ge₀.₂₅(001)", "series": ["one dangling bond's passivants (at H106, a dangling bond on Si, backed by two Si and one Ge (a centre of the Pb family)) in a stack of SiO₂ on strained Si₀.₇₅Ge₀.₂₅(001), by the passivant", "F on the dangling bonds in a stack of SiO₂ on strained Si₀.₇₅Ge₀.₂₅(001)", "F, at the dangling bond that H106 leaves in a stack of SiO₂ on Si(001) (model 3), and in stacks of the same bonding, by the channel's share of Ge"], "model": "The clean cell has 208 atoms and is 10.9 × 10.9 Å in the plane. It repeats 18 Å of Si₀.₇₅Ge₀.₂₅ and 12 Å of amorphous SiO₂, with no vacuum. In the plane the Si₀.₇₅Ge₀.₂₅ has r²SCAN's lattice constant of Si (a = 5.444 Å). The alloy is ordered, but its atoms that bond to the film's anions are all Si, and so are those that bear H. Its band edges are those of a 16-atom cell of another order, which in r²SCAN lay within 0.06 eV (about 10% of the gap) of the mean of six random 64-atom ones. The film is one small, fully bonded network of about 2.2 g/cm³, which stands in for the glass. The channel's atoms with one, two and three bonds to O number 2, 5 and 2 at interface 1, and 2, 5 and 0 at interface 2. The cell has the bonds of a model of SiO₂ on Si(001). That is one of 48 networks that were annealed by switching bonds under a model of springs, with six H atoms on chosen sorts of site. The learned potential PET-MAD relaxed the lowest, and r²SCAN chose among eight for a low energy, a clean gap, a small field in the channel and a usual density. The cell was aged until 47 anneals and pushes with PET-MAD proposed nothing that r²SCAN put 0.01 eV lower. r²SCAN then relaxed its atoms and its period. A real interface has many local structures, and this is only one. The disorder of so small a cell leaves a built-in field of about 0.5 V/nm in the film, in HSE06, which shifts its levels with depth. The alloy's order has two planes of pure Si and two of half Ge in turn, which a trend with depth will follow. The three planes beside interface 2 have no Ge.", "method": "Plane-wave PAW DFT in our DFT code, with waves that fade out about a cutoff of 510 eV and end at 561, the one k-point (¼, ¼, ¼) and 0.01 eV of Gaussian smearing. The meta-GGA r²SCAN and the screened hybrid HSE06 each relaxed all the atoms, at a fixed lattice. The learned potential PET-MAD, which knows no charge, relaxed 10 starts of the bare defect and 40 with the passivant, and proposed their forms. Rough neutral single points, and then the relaxed states' orbitals, suggested which charges could be stable with the Fermi level between about -1.6 and 2.5 eV on HSE06's scale below. No charge past ±4 was tried, nor past ±2 in a cell that differs from the clean one only by an O atom or an added H. r²SCAN relaxed the likeliest forms, and any that were built by rule, with the charge +1, 0 or −1 when bare and 0 with the passivant. In each charge that the passivated one held, it also relaxed any new form among the lowest two that another learned potential found from those forms and 32 or more distortions. For the passivated defect that search had two rounds, whose starts and forms are counted together, repeats included. The second had more and other distortions, and handed up to twice as many forms to r²SCAN. HSE06 relaxed the lowest of them, and further starts. Each charge's lowest state was then solved again with a free spin and a search for lower electronic states. A charge counts only if it stays at the defect, and its periodic images are removed by this study's own solution of Komsa and Pasquarello's model for layered dielectrics. The single points are only of the charges that HSE06 holds. So small a cell can't show a shallow level. A layer's band edges are calculated apart, in the same functional on a k-mesh, and lined up by the potential at its inner atoms. They are the bulk material's, and lack a thin layer's confinement, though a monolayer's are those of the lone sheet. A crystal's have r²SCAN's shift from spin–orbit coupling, which nothing else has, and a glass's lie in the tails of its bands. No energy has vibrations or temperature.", "known_errors": "Against 10 measured activation energies of H₂'s reaction with dangling bonds and of the H's loss, with zero-point terms, HSE06 was 0.35 eV off on average (16% of their size). That missed our marks, but beat predicting no change between like cases. The others' mean misses were: HISS 0.36 eV (17%), r²SCAN 0.39 eV (18%). At the Si and Ge of a channel, its barriers counted from H₂ in the gas were on average 0.33 eV too low (21%), and its energies to free an H atom 0.48 eV too high (18%). Some of the measured barriers count from H₂ dissolved in the oxide, which could move that first error by 0.1 eV (6%) either way. Those are all in Si, SiGe, SiC or SiO₂, and no other material's, passivant's or step's energy was checked. r²SCAN's anharmonic X–H stretches were on average 2.6% from 12 measured ones, some of them on free surfaces. That failed our check, as it did no better between like cases than predicting no change. Against 10 measured levels of dangling bonds at Si and SiC under SiO₂, HSE06 was 0.58 eV off on average (28% of the gap). That failed our check, as it did no better between like cases than predicting no change. On Si its +1/0 levels were on average 0.31 eV too low (28%), and its 0/−1 levels 0.13 eV too high (12%). On SiC those of a C adatom over a second-layer C, which may not be the measured centre, were 2.01 eV too high (62%). Against 46 measured levels of main-group defects in bulk crystals, placed in the middle of such stacks' channels, HSE06 gave a value for 43, and was 0.13 eV off on average (7% of the gap). That missed our marks, but beat predicting no change between like cases. Against 24 measured levels of transition metals placed likewise, HSE06 was 0.18 eV off on average (13% of the gap). That passed our check. Against 9 measured levels in insulators, which are less surely assigned, HSE06 gave a value for 7, and was 0.54 eV off on average (8% of the insulator's calculated gap), mostly too low. That missed our marks, but beat predicting no change between like cases. Against 36 measured valence offsets at insulators, HSE06 was 0.73 eV off on average (36% of their size), mostly too low. That missed our marks, but beat predicting no change between like cases. HSE06's isotropic hyperfine couplings were a median of 22% from 9 measured ones. That missed our marks, but beat predicting no change between like cases. A 4×4 k-mesh moved r²SCAN's formation energies of seven defects by up to 0.03 eV (about 1%) in a stack on Si that is 12 Å wide, and a Si vacancy's by 0.18 eV (about 5%) in one of 11 Å. The search for forms had one round unless the method says two, and it can miss a lower one, above all in a glass. After one round, a harder search put some charge over 0.1 eV lower in r²SCAN in 18 of 70 random defects, by 0.55 eV on average (19% of those formation energies) and up to 1.3. After two, a third round did so in 8 of 50 others, by 0.47 eV on average (23% of those formation energies) and up to 1.0. A state with fewer than two unpaired electrons had our DFT code's light search for lower electronic states, and its standard one lowered none of 180 such states. In 139 defects, VASP's r²SCAN levels on the same structures differed by 0.02 eV on average (0.8% of the first layer's HSE06 gap). In 73 cases drawn at random, a wider search from another seed found a passivated form over 0.1 eV lower in r²SCAN for 21, by up to 3.44 eV (74% of its binding energy). In 69 cases, VASP's r²SCAN binding energy on the same structures differed by 0.03 eV on average (0.5%).", "notes": ["The stack was built round an H atom at this site, so a larger passivant may have less room than one that was there as the insulator grew.", "In each charge the search preferred forms in which the passivant stays as a cap on that atom. One with other bonds can be lower.", "The lone interstitial: In HSE06's charge +1 it brings the new bonds Si55–F209 and Si64–F209. In HSE06's charge −1 it brings the new bond Si40–F209.", "Bare: At a level outside the gap of Si₀.₇₅Ge₀.₂₅, one of the two charges would in time give its carrier to those bands. It stays at the defect here, since this thin cell's gap is wider or its own atoms hold it.", "With the passivant: No other charge was run, as no form had an orbital at the defect that could take one in that range. This cell can't show a shallow level."], "conventions": "Edges, levels and orbitals count from each functional's own valence edge of Si₀.₇₅Ge₀.₂₅, where that layer comes nearest to the bare defect, though a lone interstitial inside that layer counts from the edge at its own place. A built-in field makes that edge vary with depth, which moves any energy that changes the charge. A binding energy is what it takes to remove the passivant, and a reaction energy is negative where passivation gives energy off. An energy at an edge or at mid-gap has the Fermi level there in Si₀.₇₅Ge₀.₂₅, and each defect in its lowest held charge. Atoms keep their numbers in the clean stack, added ones follow those, and z runs across the layers. Each near atom is at its periodic image nearest the defect, so a bond may cross the cell's edge. An IAO charge is an atom's charge in our DFT code's intrinsic atomic orbitals.", "band_edges_eV": {"HSE06": {"Si₀.₇₅Ge₀.₂₅": {"valence": 0.0, "conduction": 0.91}, "amorphous SiO₂": {"valence": -3.75, "conduction": 3.73}}, "HISS": {"Si₀.₇₅Ge₀.₂₅": {"valence": 0.0, "conduction": 1.17}, "amorphous SiO₂": {"valence": -4.27, "conduction": 4.28}}, "TASK": {"Si₀.₇₅Ge₀.₂₅": {"valence": 0.0, "conduction": 0.84}, "amorphous SiO₂": {"valence": -3.57, "conduction": 4.93}}, "r²SCAN": {"Si₀.₇₅Ge₀.₂₅": {"valence": 0.0, "conduction": 0.57}, "amorphous SiO₂": {"valence": -3.15, "conduction": 3.22}}, "G₀W₀ from HSE06, in the bulk crystal, on HSE06's scale, with no like correction to the defect's levels": {"known_error": "G₀W₀'s edges aren't shown to be better than the hybrids'. It has no vertex terms or vibrations, its gap of Si is 1.41 eV, or 26% over the 1.12 measured at room temperature, and a start from r²SCAN made seven crystals' gaps 6 to 15% narrower.", "Si₀.₇₅Ge₀.₂₅": {"valence": -0.55, "conduction": 0.63}}}, "binding_energy_eV": {"against a free F atom": {"with both in charge 0": {"HSE06": 5.62, "HISS": 5.74, "r²SCAN": 5.76}, "at the valence edge": {"HSE06": 5.62, "HISS": 5.74, "r²SCAN": 5.76}, "at mid-gap": {"HSE06": 5.62, "HISS": 5.74, "r²SCAN": 5.76}, "at the conduction edge": {"HSE06": 5.27, "HISS": 5.45, "r²SCAN": 5.53}}, "against interstitial F, as found at one place 8.4 Å into the Si₀.₇₅Ge₀.₂₅": {"at the valence edge, where HSE06 gives that the charge +1": {"HSE06": 2.6, "r²SCAN": 2.73}, "at mid-gap, where HSE06 gives that the charge +1": {"HSE06": 3.06, "r²SCAN": 3.01}, "at the conduction edge, where HSE06 gives that the charge −1": {"HSE06": 2.47, "r²SCAN": 2.6}}}, "reaction_energy_at_mid-gap_eV": {"exchanging atoms with F₂ molecules": {"HSE06": -4.84, "HISS": -5.09, "r²SCAN": -4.9}, "from HF, giving off 1/2 H₂": {"HSE06": -1.94, "HISS": -2.05, "r²SCAN": -2.09}}, "effect on the gap of Si₀.₇₅Ge₀.₂₅": {"bare, it has a deep level in the gap; with the passivant, it is neutral across the gap": ["HSE06", "HISS", "r²SCAN"]}, "lowest_held_charges_as_the_Fermi_level_rises_through_that_gap": {"bare": {"HSE06": ["0", "−1"], "HISS": ["0", "−1"], "TASK": ["0", "−1"], "r²SCAN": ["0", "−1"]}, "passivated": {"HSE06": ["0"], "HISS": ["0"], "r²SCAN": ["0"]}}, "charge_transition_levels_eV": {"bare": {"+1/0": {"HSE06": -0.21, "HISS": -0.15, "TASK": -0.48, "r²SCAN": -0.28}, "0/−1": {"HSE06": 0.56, "HISS": 0.89, "TASK": 0.33, "r²SCAN": 0.33}}, "passivated": "No deep level was found."}, "agreement_of_the_functionals": {"spread_of_the_binding_energy_at_mid-gap": "0.14 eV, or 2% of HSE06's binding energy", "all_give_the_reaction_with_the_elements_one_sign": true, "all_give_one_effect_on_the_gap": true}, "bare_at_mid-gap_in_HSE06": [{"charge": "0", "net_spin_moment_mu_B": 1, "atoms": [{"atom": "Si100", "bonds_angstrom": {"Si105": 2.298, "Si92": 2.308, "Ge93": 2.385}, "bond_angles_degrees": [100.2, 113.1, 114.7], "iao_charge": -0.05, "iao_charge_in_the_clean_stack": 0.06}], "largest_move_of_a_host_atom_angstrom": {"within 5 Å": 0.05, "beyond": 0.02}, "hirshfeld_spins": {"Si100": 0.57}, "hyperfine_couplings_MHz": [{"atom": "Si100", "isotope": "Si-29", "isotropic": -293.4, "principal_values": [-430.7, -225.6, -224.0]}, {"atom": "Si84", "isotope": "Si-29", "isotropic": -26.8, "principal_values": [-37.5, -21.8, -21.2]}, {"atom": "Si105", "isotope": "Si-29", "isotropic": 18.1, "principal_values": [7.5, 22.1, 24.6]}, {"atom": "Ge103", "isotope": "Ge-73", "isotropic": -15.3, "principal_values": [-20.8, -12.8, -12.3]}], "localised_orbitals": [{"eV": 0.99, "spin": "down", "filling": 0.0, "share_on_the_near_atoms": 0.78, "largest_shares": {"Si100": 0.43}}], "included_correction_for_periodic_images_eV": 0.0}], "passivated_in_HSE06": [{"charge": "0", "net_spin_moment_mu_B": 0, "atoms": [{"atom": "F209", "bonds_angstrom": {"Si100": 1.611}, "iao_charge": -0.54}, {"atom": "Si100", "bonds_angstrom": {"F209": 1.611, "Si105": 2.306, "Si92": 2.323, "Ge93": 2.4}, "bond_angles_degrees": [100.7, 107.8, 109.3, 110.5, 112.2, 115.8], "iao_charge": 0.6, "iao_charge_in_the_clean_stack": 0.06}], "new_bonds_angstrom": {"Si100–F209": 1.61}, "largest_move_of_a_host_atom_angstrom": {"within 5 Å": 0.07, "beyond": 0.03}, "included_correction_for_periodic_images_eV": 0.0, "near_atoms_angstrom": {"Si100": [0.5, -0.48, -0.4], "F209": [-0.5, 0.48, 0.4], "Si105": [1.88, -1.51, 1.14], "Si92": [-0.68, -1.9, -1.81], "Ge93": [2.1, 0.86, -1.6], "O174": [2.44, -0.2, 1.96], "O107": [-2.45, 1.76, -1.22], "O200": [1.31, -2.54, 2.29], "O108": [-1.19, 3.48, -0.07], "Si82": [0.69, 2.25, -2.94], "Si83": [-2.06, -0.61, -3.18], "Si99": [-1.67, -3.49, -0.39], "Si97": [-2.69, 2.86, -0.06], "O197": [-3.2, 2.09, 1.26], "Si89": [-3.48, 0.71, -1.92], "O172": [1.16, 1.63, 3.53], "O192": [-2.79, 0.75, 3.46], "Ge103": [3.47, -2.89, -0.01], "Si84": [0.79, -3.17, -3.14]}}], "higher_forms_with_the_passivant": {"charge 0": {"r²SCAN": [{"eV_higher": 0.55, "net_spin_moment_mu_B": 0, "new_bonds_angstrom": {"Si83–O107": 1.63, "Si89–Si97": 2.28, "Si100–F209": 1.61}, "broken_bonds_angstrom": {"Si83–Si89": 3.08, "Si97–O107": 3.18}}, {"eV_higher": 0.82, "net_spin_moment_mu_B": 0, "new_bonds_angstrom": {"Si90–Si97": 2.36, "Si98–O108": 1.61, "Si100–F209": 1.62}, "broken_bonds_angstrom": {"Si90–Si98": 2.99, "Si97–O108": 3.37}}]}}, "run_times": ["r²SCAN relaxation in our DFT code, 5 runs (207 to 208 atoms): 37 to 109 s each on 16 vCPUs (AMD EPYC).", "search of the defect's forms with the learned potential PET-MAD, 5 runs (207 to 209 atoms): 107 to 258 s each on 16 vCPUs (AMD EPYC).", "r²SCAN single point with a search for lower states in our DFT code, 4 runs (207 to 208 atoms): 87 to 319 s each on 16 vCPUs (AMD EPYC).", "r²SCAN rough single points on the proposed forms in our DFT code, 11 runs (207 to 209 atoms): 15 to 106 s each on 16 vCPUs (AMD EPYC, AMD EPYC 9755, Intel Xeon 6975P-C).", "HSE06 relaxation in our DFT code, 4 runs (207 to 208 atoms): 195 to 401 s each on 16 vCPUs (AMD EPYC).", "HSE06 single point with a search for lower states in our DFT code, 4 runs (208 to 209 atoms): 30 to 34 s each on one H100.", "HSE06 single point with a search for lower states in our DFT code, 3 runs (207 atoms): 27 to 33 s each on one H200.", "HISS single point with a search for lower states in our DFT code, 4 runs (207 to 208 atoms): 46 to 58 s each on one H200.", "TASK single point with a search for lower states in our DFT code, 4 runs (207 to 208 atoms): 86 to 239 s each on 16 vCPUs (AMD EPYC).", "r²SCAN relaxation in our DFT code, 30 runs (208 to 209 atoms): 10 to 20 s each on one H100.", "relaxations with a learned potential, and not DFT, 6 runs (208 to 209 atoms): 6 to 13 s each on one shared H100.", "r²SCAN single point with a search for lower states in our DFT code, 3 runs (208 to 209 atoms): 11 to 12 s each on one H100.", "HSE06 relaxation in our DFT code, 6 runs (208 to 209 atoms): 14 to 32 s each on one H100.", "HISS single point with a search for lower states in our DFT code (208 atoms): 45 s on one H100."]}